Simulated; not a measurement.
{"formula": "MgSb2O4", "space_group": "P4_2/mbc", "property": "point defect", "of": {"defect": "Te on Sb's site"}, "method": {"name": "r²SCAN supercell at one k-point, searched from several starting structures in PBEsol, relaxed in VASP, given its energies by single points in our DFT code, corrected for its size, and set against HSE06's band edges", "program": "VASP 6.6.1 for the supercells' structures, with our DFT code for their energies, our DFT code for the band edges and the permittivity, and pydefect 0.10.1 for the correction", "known_error": "Twenty donors' levels were 0.15 eV from measured ones on average, but the seven deeper than 0.1 eV were 0.4 off and the worst 1.4; formation energies were 0.5 eV off for Schottky and Frenkel pairs, nearly all in halides, and a like calculation of neutral oxygen vacancies was 0.8 eV off. All those tests but the oxygen vacancies' had VASP's energies for the supercells, and not our DFT code's. The cells weren't relaxed again in our DFT code, which would usually change the energies only slightly. A capture's relaxation and emission peak are more sensitive to that."}, "notes": ["Charges from +1 to −3 were calculated, in a supercell of 56 atoms whose images lie 10.4 Å apart. There, at one mean-value k-point, away from Γ, VASP relaxed 16 defect structures with PBEsol, and then, with r²SCAN, the best at each charge that the defect held. A relaxation stops, often at its first step in the second functional, once it is predicted to gain under 4 meV more in the first or 8 meV in the second, and that gain is counted. One that runs out of steps may have up to 50 meV left. The size correction (after Kumagai and Oba) uses a static permittivity of 8.3 to 10.5 by axis.", "The remaining notes are on the crystal's structure and ground state.", "The gap in r²SCAN is typically 20 to 30% too narrow, by our tests."], "caution": "Some of these results are doubtful; see the notes after them.", "values": {"host_band_gap_eV": 3.42, "stable_charges": [1, 0, -1, -3], "transition_levels": [{"charges": "+1/0", "above_valence_band_eV": 2.56, "below_conduction_band_eV": 0.87}, {"charges": "0/-1", "above_valence_band_eV": 2.73, "below_conduction_band_eV": 0.69}, {"charges": "-1/-3", "above_valence_band_eV": 3.31, "below_conduction_band_eV": 0.12}], "formation_energy_with_fermi_level_at_valence_band_top_eV": {"+1": -0.61, "0": 1.94, "-1": 4.67, "-2": 8.11, "-3": 11.29}, "formation_energy_with_fermi_level_in_mid_gap_eV": 1.1, "growth_for_these_energies": {"favours_the_defect": "most", "chemical_potentials_from_elements_at_0_K_eV": {"Te": 0.0, "Sb": -0.52}, "in_equilibrium_with": ["elemental Te", "solid Mg₄Sb₂O₉ from Alexandria", "solid MgSb₂O₆ from the Materials Project"]}, "unpaired_electrons": {"+1": 0, "0": 1, "-1": 0, "-3": 0}, "capture_of_a_carrier": {"charge_before": 0, "captures": "hole", "zero_phonon_line_eV": 2.56, "relaxation_energy_eV": 0.9, "mean_phonon_energy_meV": 54, "huang_rhys_factor": 16.5, "classical_barrier_to_nonradiative_capture_eV": 0.77, "emission_peak_if_radiative_eV": 1.66, "emission_width_at_300_K_eV": 0.59}}, "structure": {"cell": {"a": 8.506, "c": 5.957}, "sites": [["Mg", "4d", 0, 0.5, 0.25], ["Sb", "8h", 0.1651, 0.1751, 0], ["O", "8g", 0.1773, 0.6773, 0.25], ["O", "8h", 0.1341, 0.4002, 0]], "relaxed_in": "r²SCAN", "starting_structure": "a calculated one from the Materials Project"}, "ground_state": {"method": "r²SCAN", "program": "our DFT code", "energy_above_hull_meV_per_atom": 0, "magnetic_order": "none"}, "notes_on_the_results": {"notes": ["Aligned by the mean electrostatic potential, HSE06's valence-band top lies 0.44 eV below r²SCAN's, and its conduction-band bottom 0.18 eV above r²SCAN's, whose gap is 2.81 eV with the supercell's settings. These values leave out spin–orbit coupling, which narrows the ground state's gap by 0.02 eV. Unless it is said below, a deep level stays put while those edges move, so its depth changes by that edge's shift.", "The formation energies and levels are from single points in our DFT code with r²SCAN, at the same k-point, on the structures that VASP relaxed: the perfect cell's and the defect's at charges of +1, 0, −1, −2 and −3. The elements' energies are our DFT code's too, as the chemical potentials are. The structures, the spins, the orbitals that decide which states count and the relaxation that follows a capture are VASP's. So are r²SCAN's own gap and band edges above.", "The level (−1/−3) takes more than one electron at once (negative U), and there the charge −2 lies 0.13 eV higher.", "At a charge of +1, it has 3 O at 1.86 to 1.91 Å, where Sb had 3 O at 1.93 to 2.00 Å. At a charge of 0, with one unpaired electron and 48% of the atoms' spin on one Te, it has 3 O at 1.90 to 2.05 Å, where Sb had 3 O at 1.93 to 2.00 Å. At a charge of −1, it has 2 O at 1.92 to 2.01 Å, where Sb had 3 O at 1.93 to 2.00 Å (of which 1 O is now 2.75 Å away), and lies 0.4 Å off the site. At a charge of −3, it has 1 O at 2.19 Å, where Sb had 3 O at 1.93 to 2.00 Å (of which 2 O are now 3.04 to 3.59 Å away), and lies 1.4 Å off the site.", "At a charge of 0 the defect can capture a hole from the valence-band top, which frees 2.56 eV. The atoms then move, by 2.9 amu^½ Å in mass-weighted distance, and give 0.90 eV to phonons, so the emission peaks at 1.66 eV. Of that relaxation, 0.25 eV is the correction for the cell's size, mostly for the ions' polarisation beyond it. The motion and its forces are only those within the cell. By the forces that set off that motion, the phonons' mean energy is 54 meV, and so the Huang–Rhys factor is 16. That makes the band 0.52 eV wide at half its height in the cold, and 0.59 eV at 300 K. The two states' parabolas cross 0.77 eV up, which is the classical barrier to capture without light. Any error in HSE06's gap passes into these energies. Stiff modes rule the phonons' mean energy, so the Huang–Rhys factor is a lower bound. In our tests in GaN, this method's emission peaks were 0.15 to 0.9 eV too low.", "That near the conduction-band bottom, and at so high a charge, (−1/−3) may not lie in the gap at all, given the error of the correction for the cell's size.", "O₂ is taken as no richer than at 1000 K and 1 bar, and all else is at 0 K. With the Fermi level less than 0.61 eV above the valence-band top its energy is below zero, so it would form until it had pushed the Fermi level back.", "The size correction reaches 1.8 eV, so the energy at a charge of −3 is less sure. The level (−1/−3) lies inside r²SCAN's own conduction band, and would leave the gap if it moved with that edge to HSE06's. The charge 0 is stable by only 0.09 eV, which is within this method's error, so it may not be stable at all. Only the nearest neighbours are listed, so longer bonds may be left out. HSE06 often makes so wide a gap too narrow, by a few tenths of an eV or, in the widest, by over 2 eV, so levels may lie further from one edge or both than is given, and one just inside the true gap may be missed. The edges' error also passes into the formation energies of charged states, and of those with a shallow or localised carrier."]}, "run_times": {"this_property": ["Our DFT code, r²SCAN single point, 7 runs: from 15 s (28 atoms, 24 k-points) to 42 s (56 atoms, 1 k-point, spin-polarised, charged cell) on 4 vCPUs (Intel Xeon), summing to 3.2 min.", "Our DFT code, HSE06 single point (28 atoms, 36 k-points): 1.9 min on 16 vCPUs (AMD EPYC).", "Our DFT code, r²SCAN single point with band energies (28 atoms, 54 k-points, bands at 4 k-points): 14 s on 4 vCPUs (Intel Xeon 6975P-C).", "Our DFT code, r²SCAN DFPT Γ-point phonons, permittivity and Born charges with their ground state (28 atoms, 54 k-points, further k-points of its own for the field's response): 5.7 min on 4 vCPUs (AMD EPYC 9R45).", "pydefect, finite-size charge corrections, 19 runs: 2 to 3 s each on 4 vCPUs, summing to 46 s.", "Its runs, timed or not, include those on the perfect crystal, and any on an element, but not those behind its hull of competing phases."]}}